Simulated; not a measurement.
{"formula": "CaHfGe2O7", "space_group": "C2", "property": "Seebeck coefficient against doping and temperature", "of": {"carriers": "electrons"}, "method": {"name": "Boltzmann equation at a constant relaxation time, on r²SCAN's bands with spin–orbit coupling", "program": "The DFT code and BoltzTraP2 26.3.1", "known_error": "In our only tests with gaps over 1 eV in r²SCAN, on three oxides and TiCoSb, whose gaps reach 2.2 eV, it fell short of all 14 measured coefficients, typically by a third."}, "notes": ["BoltzTraP2 interpolated the bands from 192 k-points that symmetry leaves distinct, and misses further points near the edges by about 1 meV.", "Each mass is that of one parabolic band with as many electrons and the same conductivity or Seebeck coefficient.", "The values without an axis are for grains of all orientations side by side. In so low a symmetry the axes are the conductivity's principal ones, which are found anew at each doping and temperature.", "While one sign of carrier conducts, the coefficient depends on how the relaxation time changes with energy, and not on its length. The second set of values has scattering in proportion to the density of states, which in doped crystals missed measurements by more, nearly always falling short, and sometimes had the wrong sign.", "The highest power factor is sought among the dopings of 10¹⁷ to 10²¹ per cm³ that give the coefficient the carriers' own sign, and leave the Fermi level within 0.5 eV of the gap.", "Doping only moves the Fermi level in the static crystal's bands, which is crude at 10²¹ per cm³. Phonon drag and polarons are left out, and whether the crystal can be so doped or so heated isn't calculated.", "The remaining notes are on the crystal's structure and ground state.", "The gap in r²SCAN is typically 20 to 30% too narrow, by our tests."], "caution": "Some of these results are doubtful; see the notes after them.", "structure": {"cell": {"a": 6.995, "b": 8.765, "c": 4.871, "beta": 101.55}, "sites": [["Ca", "2a", 0, 0, 0], ["Hf", "2a", 0, 0.6055, 0], ["Ge", "4c", 0.2196, 0.2814, 0.42], ["O", "2b", 0, 0.2098, 0.5], ["O", "4c", 0.1109, 0.7907, 0.2673], ["O", "4c", 0.1874, 0.4514, 0.2303], ["O", "4c", 0.2299, 0.6336, 0.7959]], "relaxed_in": "r²SCAN", "starting_structure": "a calculated one from the Open Quantum Materials Database"}, "values": {"net_doping_per_cm3": [1e+18, 1e+19, 1e+20, 1e+21], "seebeck_coefficient_microvolt_per_K": {"300 K": [-394, -204, -64, null], "600 K": [-485, -290, -118, null], "900 K": [-539, -342, -160, null]}, "seebeck_coefficient_with_scattering_by_density_of_states_microvolt_per_K": {"300 K": [-344, -161, -39, null], "600 K": [-434, -240, -79, null], "900 K": [-485, -289, -112, null]}, "seebeck_coefficient_by_axis_microvolt_per_K": {"best conducting": {"300 K": [-394, -205, -65, null], "600 K": [-486, -290, -119, null], "900 K": [-540, -344, -162, null]}, "second": {"300 K": [-394, -204, -64, null], "600 K": [-485, -289, -118, null], "900 K": [-538, -342, -159, null]}, "third": {"300 K": [-394, -204, -64, null], "600 K": [-484, -289, -118, null], "900 K": [-538, -341, -158, null]}}, "conductivity_over_relaxation_time_1e18_per_ohm_m_s": {"300 K": [0.06, 0.59, 5.5, null], "600 K": [0.057, 0.57, 5.4, null], "900 K": [0.055, 0.54, 5.2, null]}, "conductivity_over_relaxation_time_by_axis_1e18_per_ohm_m_s": {"best conducting": {"300 K": [0.067, 0.66, 6.2, null], "600 K": [0.064, 0.64, 6.1, null], "900 K": [0.062, 0.61, 5.9, null]}, "second": {"300 K": [0.059, 0.58, 5.4, null], "600 K": [0.056, 0.56, 5.3, null], "900 K": [0.054, 0.53, 5.1, null]}, "third": {"300 K": [0.054, 0.53, 5.0, null], "600 K": [0.051, 0.51, 4.8, null], "900 K": [0.049, 0.48, 4.6, null]}}, "fermi_level_above_the_conduction_band_bottom_eV": {"300 K": [-0.05, 0.02, 0.16, null], "600 K": [-0.16, -0.04, 0.15, null], "900 K": [-0.29, -0.11, 0.12, null]}, "conductivity_mass_in_electron_masses": {"300 K": [0.47, 0.48, 0.51, null], "600 K": [0.49, 0.5, 0.52, null], "900 K": [0.52, 0.52, 0.54, null]}, "seebeck_mass_in_electron_masses": {"300 K": [0.46, 0.46, 0.47, null], "600 K": [0.47, 0.47, 0.48, null], "900 K": [0.47, 0.47, 0.48, null]}, "highest_power_factor_over_relaxation_time_1e10_W_per_m_K2_s": {"300 K": 2.8, "600 K": 7.6, "900 K": 13}, "doping_at_that_power_factor_per_cm3": {"300 K": 3e+19, "600 K": 8e+19, "900 K": 1e+20}, "seebeck_coefficient_at_that_power_factor_microvolt_per_K": {"300 K": -130, "600 K": -135, "900 K": -139}, "gap_of_these_bands_eV": 4.74}, "ground_state": {"method": "r²SCAN", "program": "dft", "energy_above_hull_meV_per_atom": 0, "magnetic_order": "none"}, "notes_on_the_results": {"notes": ["The bands have a gap of 4.74 eV, against a gap of 4.74 eV without spin–orbit coupling.", "Within 0.3 eV of their bottom, the conduction bands have minima at Γ (one valley).", "A null Seebeck coefficient at one doping is where the Fermi level would lie over 0.5 eV beyond the gap, which wasn't calculated."]}, "run_times": {"this_property": ["r²SCAN+SOC single point with band energies, 3 runs (11 atoms, 75 k-points): from 17 s (bands at 46 k-points) to 24 s (bands at 89 k-points) on 16 vCPUs (AMD EPYC), summing to 62 s.", "BoltzTraP2, band interpolation and Boltzmann transport (11 atoms, 18 bands, 192 irreducible k-points): 11 s on 4 vCPUs (AMD EPYC).", "BoltzTraP2, band interpolation and search for valleys (11 atoms, 18 bands, 192 irreducible k-points): 4 s on 4 vCPUs (AMD EPYC).", "Together these used 18 vCPU-minutes."]}}